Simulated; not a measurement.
{"formula": "Mn3Ga", "space_group": "P6_3/mmc", "property": "surface energy and work function", "of": {"face": "(1 0 -1 1)", "termination": "2 Mn, with MnGa at 1.03 Å beneath it as cut"}, "method": {"name": "r²SCAN on a slab", "program": "dft", "known_error": "In our r²SCAN tests on four faces of Fe and Ni, work functions were 0.25 to 1.0 eV too low, and Fe's mean surface energy matched measurement; other magnets' are untested."}, "notes": ["The slab was started in the crystal's magnetic order, and no other was tried at the face.", "The surface stress is rough: in our test on one face of a metal, it went from 0.8 to 1.9 N/m with the mesh and the thickness.", "The moments are sizes, for each element's outermost atoms, however deep those lie. Each is within a sphere whose radius is about 0.4 of its atom's shortest bond, so a change in that bond at the face changes the value by that alone.", "The cut breaks 28.0 Mn–Ga (2.69 to 2.83 Å) and 28.0 Mn–Mn (2.68 to 2.83 Å) bonds per nm², for the two new faces together.", "The slab is bare and stoichiometric. A learned potential (PET-OMat) chose its cut and starting positions, from which r²SCAN relaxed it. A reconstruction may have been missed, and no other thickness was tried.", "The remaining notes are on the crystal's structure and ground state.", "r²SCAN can give a metal moments that are too large, or that the real one lacks, and can choose the wrong order.", "r²SCAN's large moments on Mn made several metals' volumes over 5% too large in our tests."], "caution": "The crystal's structure or ground state is in some doubt; see the notes after the results.", "structure": {"cell": {"a": 5.526, "c": 4.394}, "sites": [["Mn", "6h", 0.8334, 0.6668, 0.25], ["Ga", "2c", "1/3", "2/3", 0.25]], "relaxed_in": "r²SCAN", "starting_structure": "a calculated one from the Materials Project", "slab": {"atoms": 32, "thickness_A": 13.0, "surface_cell": {"a": 5.46, "b": 7.01, "gamma": 111.2}}}, "values": {"surface_energy_J_per_m2": 1.64, "work_function_eV": 3.87, "tensile_surface_stress_averaged_over_directions_N_per_m": 0.7, "outer_atoms_move_out_from_slab_middle_A": {"Mn": -0.12}, "moment_within_spheres_of_topmost_atoms_μB": {"Mn": 3.98}, "their_moment_within_spheres_in_the_crystal_μB": {"Mn": 3.72}}, "ground_state": {"method": "r²SCAN", "program": "dft", "energy_above_hull_meV_per_atom": 0, "magnetic_order": "ferrimagnetic"}, "notes_on_the_results": {"notes": ["The remaining notes are on the crystal's structure and ground state.", "A non-collinear magnetic order, of which none was calculated, is likely to be lower.", "In its magnetic order, a distortion strains the crystal by up to 2.4% and shifts atoms by up to 0.09 Å, which is averaged out in the structure that is given."]}, "run_times": {"this_property": ["The learned potential PET-OMat, first guess at the structure, which DFT may not use (8 atoms): 6 s on 4 vCPUs (AMD EPYC).", "The learned potential PET-OMat, screening and relaxations of candidate slabs, 3 runs (at most 96 atoms): from 18 s (1 face) to 2.1 min (12 faces) on 16 vCPUs, summing to 3.2 min.", "r²SCAN relaxation in a fixed cell, 3 runs (spin-polarised, cell with vacuum): from 5.6 min (24 atoms, 49 k-points, 4 steps) to 22 min (32 atoms, 42 k-points, 6 steps) on 16 vCPUs, summing to 34 min.", "r²SCAN single point, 6 runs (spin-polarised): from 85 s (24 atoms, 100 k-points, cell with vacuum) to 24 min (32 atoms, 80 k-points, cell with vacuum) on 16 vCPUs, summing to 33 min.", "Together these used 19 vCPU-hours.", "These runs were for 3 cuts of its faces together."]}}